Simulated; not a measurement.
{"formula": "Ag8Au3", "space_group": "C2/m", "property": "orbital make-up of the electronic states", "method": {"name": "r²SCAN, with Löwdin's projections of the states", "program": "our DFT code", "known_error": "In our tests on 61 crystals, our DFT code and VASP agreed within 0.05 eV on a centre and 1 point on a share nine times in ten, but another choice of orbitals often changes a share by 10 to 60% of itself, and typically moves a centre by 0.1 eV, or by 0.3 for an early metal's d and 0.7 for a metal's p."}, "notes": ["Our DFT code projects the states on free atoms' orbitals, made orthogonal by Löwdin's method, and our own script averages over energy, so counts and shares are approximate.", "A shell's centre is the mean energy of the middle 80% of its filled states, over all its element's atoms, and its marks are the means around their 10% and 90% points. Its count includes its share of the bonds, so a formally empty shell has one too.", "Energies are from the Fermi level, and states are counted down to −12 eV. A shell may have gaps between its marks, so its centre is a mean and needn't be a level. Weight in a distant band can pull a mark far out, and the centre too.", "Densities of states are of both spins, and are converged to about 5%, except beside narrow peaks and in dips. Those at the Fermi level are averaged over about 0.1 eV, so beside a steep edge they take in its tail.", "These states are calculated without spin–orbit coupling, which would split Au 5d."], "caution": "Some of these results are doubtful; see the notes after them.", "structure": {"cell": {"a": 9.186, "b": 4.111, "c": 10.48, "beta": 105.44}, "sites": [["Ag", "4i", 0.1816, 0, 0.2727], ["Ag", "4i", 0.2724, 0, 0.9086], ["Ag", "4i", 0.3638, 0, 0.5455], ["Ag", "4i", 0.4544, 0, 0.1815], ["Au", "2a", 0, 0, 0], ["Au", "4i", 0.0916, 0, 0.6366]], "relaxed_in": "r²SCAN", "starting_structure": "a calculated one from the Alexandria database"}, "values": {"filled_shells": {"Ag 4d": {"electrons_per_atom": 9.9, "centre_eV": -4.69, "lower_mark_eV": -6.2, "upper_mark_eV": -3.1}, "Au 5d": {"electrons_per_atom": 9.8, "centre_eV": -4.32, "lower_mark_eV": -6.2, "upper_mark_eV": -2.8}}, "states_at_the_fermi_level_per_eV_per_atom": 0.26, "mean_states_per_eV_per_atom_in_ranges_from_the_fermi_level": {"−1.5 to 0 eV": 0.23, "−0.3 to 0 eV": 0.26, "0 to 0.3 eV": 0.26, "0 to 1.5 eV": 0.25}, "shares_at_the_fermi_level_percent": {"Ag 4d": 12, "Au 5d": 7, "the rest": 82}, "states_at_the_fermi_level_per_eV_per_atom_of_its_element": {"Ag 4d": 0.042, "Au 5d": 0.064}}, "ground_state": {"method": "r²SCAN", "program": "our DFT code", "energy_above_hull_meV_per_atom": 1, "magnetic_order": "none"}, "notes_on_the_results": {"notes": ["Within 1.5 eV of the Fermi level the density of states, per eV and atom and averaged over about 0.1 eV, is highest (0.26) at +0.15 eV. Within 1.5 eV of the Fermi level it is lowest (0.22) at −1.40 eV.", "The rest of the states lies in shells that aren't named, such as most elements' outer s, or in no orbital, as between the atoms. At the Fermi level it is so large that the named shells are a poor description. Most metals' empty p shells aren't projected on, so their neighbours' counts and shares take in part of that weight."]}, "run_times": {"this_property": ["Our DFT code, r²SCAN single point with density of states (11 atoms, 10×10×10 k-mesh, 18×18×18 k-mesh for the density of states): 2.4 min on 16 vCPUs (AMD EPYC)."]}}